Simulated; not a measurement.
{"formula": "Cu2ZrTeSeS", "space_group": "C2/m", "property": "effective masses", "method": {"name": "r²SCAN without spin–orbit coupling or phonons, as the bare bands' conductivity masses, averaged over each edge's carriers at 300 K", "program": "The DFT code and BoltzTraP2 26.3.1"}, "notes": ["A carrier's mass is the harmonic mean over directions.", "The distance to the next band is the least at one k-point, among the states within 0.1 eV of the edge.", "Spin–orbit coupling on its heavy atoms can change the masses markedly.", "Coordinates of k are in the reciprocal axes of the conventional cell.", "The remaining notes are on the crystal's structure and ground state.", "r²SCAN puts Cu's and Ag's filled d levels too high, so such a compound's gap is typically 0.6 to 1.1 eV too narrow, and can close."], "caution": "Some of these results are doubtful; see the notes after them.", "structure": {"cell": {"a": 19.474, "b": 3.951, "c": 7.251, "beta": 99.82}, "sites": [["Cu", "4i", 0.0435, 0, 0.1631], ["Cu", "4i", 0.289, 0, 0.5767], ["Zr", "4i", 0.3622, 0, 0.9545], ["Te", "4i", 0.2511, 0, 0.2196], ["Se", "4i", 0.4162, 0, 0.6553], ["S", "4i", 0.0787, 0, 0.869]], "relaxed_in": "r²SCAN", "starting_structure": "a calculated one from the Open Quantum Materials Database"}, "values": {"electron_mass_mₑ": 0.81, "electron_masses_by_direction_mₑ": {"along b": 0.41, "at 3° from the normal to the bc plane": 1.2, "at 3° from c": 2.6}, "electron_density_of_states_mass_mₑ": 1.1, "effective_density_of_conduction_states_at_300_K_per_cm3": 2.8e+19, "conduction_bottom_at": "zone-boundary point k = (0, 0, 0.5)", "distance_to_the_next_conduction_band_eV": 0.46, "hole_mass_mₑ": 0.3, "hole_masses_by_direction_mₑ": {"along b": 0.12, "at 5° from c": 0.59, "at 5° from the normal to the bc plane": 3.1}, "hole_density_of_states_mass_mₑ": 0.57, "effective_density_of_valence_states_at_300_K_per_cm3": 1.1e+19, "valence_top_at": "Γ", "distance_to_the_next_valence_band_eV": 0.47}, "ground_state": {"method": "r²SCAN", "program": "dft", "energy_above_hull_meV_per_atom": 33, "magnetic_order": "none"}, "notes_on_the_results": {"notes": ["The gap of these bands, 0.33 eV, is well under HSE06's with spin–orbit coupling, 0.69, so a light band's mass is probably too light."], "on_the_method": {"known_error": "These bands' gap is far from HSE06's, which our tests don't cover, and a light band's mass can then be off by a factor of two or more."}}, "run_times": {"this_property": ["r²SCAN single point with band energies, 6 runs (12 atoms, 96 k-points): from 13 s (bands at 64 k-points) to 33 s (bands at 320 k-points) on 16 vCPUs (AMD EPYC), summing to 2.4 min.", "BoltzTraP2, band interpolation and Boltzmann transport (12 atoms, 4 bands, 612 irreducible k-points): 38 s on 4 vCPUs (AMD EPYC).", "Together these used 41 vCPU-minutes."]}}